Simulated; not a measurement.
{"formula": "Ag2MgSnS4", "space_group": "I-4", "property": "surface energy and band edges", "of": {"face": "(1 1 2)", "terminations": ["half a plane of S, with 2 S at 0.11 Å and Ag2MgSn at 0.88 Å beneath it as cut", "half a plane of S, with Ag2MgSn at 2.41 Å beneath it as cut"]}, "method": {"name": "r²SCAN on a slab, with HSE06 for the band edges that are marked so", "program": "dft", "known_error": "In our tests on ten faces, ionisation energies were on average 0.4 eV off in HSE06 and 0.8 in r²SCAN, and up to 1.1 and 1.7 too low (MgO), and seven faces' affinities 0.3 and 0.4 eV off on average, and up to 0.9 and 1.2; the surface energy is untested."}, "notes": ["The band edges are the crystal's own, and leave out the face's states in the gap, which either side may hold.", "The cut leaves half of one plane on each side, and a face that ends in a whole plane can have very different values.", "The cut breaks 7.0 Ag–S (2.55 to 2.57 Å) and 3.5 Mg–S (2.45 Å) bonds per nm², for the two new faces together.", "The slab's two sides differ, so its energy and stress are their means, and any pair of numbers is in the order of the terminations.", "The slab is bare and stoichiometric. A learned potential (PET-OMat) chose its cut and starting positions, from which r²SCAN relaxed it, with its middle held. A reconstruction may have been missed.", "The values leave out spin–orbit coupling.", "The remaining notes are on the crystal's structure and ground state.", "r²SCAN puts Cu's and Ag's filled d levels too high, so such a compound's gap is typically 0.6 to 1.1 eV too narrow, and can close."], "structure": {"cell": {"a": 5.84, "c": 11.214}, "sites": [["Ag", "2a", 0, 0, 0], ["Ag", "2c", 0, 0.5, 0.25], ["Mg", "2b", 0, 0, 0.5], ["Sn", "2d", 0, 0.5, 0.75], ["S", "8g", 0.2306, 0.254, 0.6254]], "relaxed_in": "r²SCAN", "starting_structure": "a calculated one from the Alexandria database", "slab": {"atoms": 48, "thickness_A": 19.9, "surface_cell": {"a": 6.96, "b": 8.26, "gamma": 90.0}}}, "values": {"mean_surface_energy_J_per_m2": 0.56, "ionisation_energy_eV": [6.48, 7.08], "electron_affinity_eV": [5.21, 5.82], "ionisation_energy_hse06_eV": [6.99, 7.59], "electron_affinity_hse06_eV": [5.06, 5.67], "filled_surface_states_above_valence_top_eV": 0.5, "mean_tensile_surface_stress_averaged_over_directions_N_per_m": 0.0, "outer_atoms_move_out_from_slab_middle_A": [{"S": 0.26}, {"S": 0.22}]}, "ground_state": {"method": "r²SCAN", "program": "dft", "energy_above_hull_meV_per_atom": 5, "magnetic_order": "none"}, "run_times": {"this_property": ["The learned potential PET-OMat, first guess at the structure, which DFT may not use (8 atoms): 7 s on 4 vCPUs (AMD EPYC).", "The learned potential PET-OMat, screening and relaxations of candidate slabs, 4 runs (at most 128 atoms): from 73 s (1 face) to 4.6 min (14 faces) on 16 vCPUs (AMD EPYC), summing to 8.8 min.", "r²SCAN single point, 23 runs: from 14 s (32 atoms, 6 k-points, cell with vacuum) to 2.8 min (64 atoms, 40 k-points, cell with vacuum) on 16 vCPUs (AMD EPYC), summing to 22 min.", "r²SCAN single point, 7 runs: from 7 s (8 atoms, 54 k-points) to 26 s (8 atoms, 220 k-points) on 4 vCPUs (AMD EPYC), summing to 88 s.", "r²SCAN relaxation in a fixed cell, 5 runs (cell with vacuum): from 35 s (48 atoms, 4 k-points, 6 steps) to 93 s (80 atoms, 4 k-points, 9 steps) on 16 vCPUs (AMD EPYC), summing to 4.3 min.", "r²SCAN single point with band energies, 2 runs (cell with vacuum): 94 s (48 atoms, 20 k-points, bands at 20 k-points) and 2.4 min (80 atoms, 6 k-points, bands at 14 k-points) on 16 vCPUs (AMD EPYC).", "r²SCAN single point with band energies, 2 runs (8 atoms, bands at 1 k-point): 6 s (75 k-points) and 6 s (4×4×4 k-mesh) on 4 vCPUs (AMD EPYC).", "HSE06 single point (8 atoms, 75 k-points): 13 s on 16 vCPUs (AMD EPYC).", "HSE06 single point, 2 runs (cell with vacuum): 9.3 min (32 atoms, 6 k-points) and 45 min (48 atoms, 4 k-points) on 16 vCPUs.", "Together these used 25 vCPU-hours.", "These runs were for 7 cuts of its faces together."]}}